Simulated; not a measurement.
{"film": "amorphous In–Zn oxide (In:Zn = 1:1)", "defect": "an oxygen vacancy", "method": "Plane-wave PAW DFT in VASP 6.6.1, with the potentials In_d, Ga_d_GW, Zn, O and H, at 450 eV, in a periodic amorphous cell of about 72 metal atoms, made self-consistent at the one k-point (¼, ¼, ¼). Each run begins with a rough one in PBEsol, which in a charged cell gives a BRMIX warning, as it starts from neutral atoms. Every run is a single point at a structure that r²SCAN relaxed in our DFT code, in a cell that a learned potential had quenched. A defect's structure is a minimum from a search about one site. It needn't be the lowest there, nor its charge the stable one. The cell has one defect for about 100 O, and a uniform background cancels any charge. Its O are matched to the perfect film's by the least movement, which also names any vacant site, and a distance from the defect is from the nearest of that site and its H. r²SCAN and LAK are meta-GGAs, and HSE06 is a screened hybrid. A quadrupole coupling, as NMR sees it, is C_Q = eQV_zz/h, where V_zz is the largest principal value in size of the electric field gradient at the nucleus, with the atoms at rest and no spin. η is that tensor's asymmetry, from 0 to 1, and near 1 the sign of C_Q means little. Q is 2.85783 for ²H, −25.58 for ¹⁷O, 772 for ¹¹⁵In, 107 for ⁷¹Ga and 122 for ⁶⁷Zn, in mb (Pyykkö, Mol. Phys. 116, 1328, 2018), the last good to 8%. The cores are frozen, so their polarisation is left out. The atoms described are any H, any hydroxyl's O, the nearest metal to any H on metal and, where electrons are trapped, the nearby metal or pair of metals whose spheres gain most s electrons in r²SCAN. Beside an H, those must also match the metals that hold the electrons in our DFT code. If that leaves no O or no metal, the most changed one is added, which is that within 4 Å whose 1s level the defect moves most, up or down. In, Ga and Zn count as bonded to O within 2.65, 2.35 and 2.5 Å, and to H within 2.45, 2.2 and 2.25, and H to O within 1.3.", "film's_making": "The film is modelled by 7 cubic, periodic and stoichiometric cells of 162 atoms, with no surface and no hydrogen of their own. A learned potential cooled each from a melt, at 10 K/ps from 1,900 to 700 K, at no pressure. 5 more of this film's cells were dropped for beginning to crystallise. r²SCAN relaxed the cells to zero pressure, though a cube keeps a shear stress of about 1 GPa, and aged them: it put a vacancy (neutral, and +2) or a proton at each O, or a hydride beside each metal atom, relaxed, undid that and relaxed again, and kept any form that was over 0.04 eV lower with no O–O or metal–metal bond. A wider search can still find lower ones. A sputtered or ALD film isn't made so, and its structure may differ.", "known_errors": "Against PySCF's r²SCAN with all electrons in 11 small molecules, the gradients at In, Ga and Zn were on average 10 to 12% too small with the usual potentials, and 2 to 4% with semicore ones, which free the next s and p shells. With either they were about 4% too small at O, and 3% too large at H. In four cells of amorphous InGaZnO₄, semicore potentials raised In's by 10%, Ga's by 9% and Zn's by 4%. No value here is corrected for that. In five defects' cells with the usual potentials, a cutoff of 600 eV or four k-points moved an element's in r²SCAN by under 1% on average. No larger cell was tried, and no second code has repeated a film.", "lab_check": "Against seven measured couplings of Zn, Ga and O in crystalline oxides and hydroxides, r²SCAN's median miss was 20%, which misses our bar of 15%, LAK's 20% and HSE06's 18%. r²SCAN's were 20 to 26% too small at three Ga, 43% at the one Zn, and up to 17% too large at three O. With semicore potentials, which we tried afterwards, its median miss was 18%. We found none at In or H, or in a film.", "series": "Quadrupole couplings: oxygen vacancies in amorphous In–Zn oxide (In:Zn = 1:1)", "cell": {"name": "cell 6, site 132", "atoms_with_no_defect": "In36 Zn36 O90", "side_Å": 12.78, "film's_density_g/cm³": 6.32}, "charge": "+2", "metals_about_the_vacant_site_in_the_perfect_film": "In2Zn2", "atoms_within_4_Å_of_the_defect_or_described_below,_by_their_numbers_in_this_cell,_xyz_in_Å": "the vacant site: 0.00 0.00 0.00; O 92: 1.43 -0.51 0.54; Zn 53: -0.07 -1.63 1.29; Zn 55: 1.07 -1.07 -1.62; In 31: 1.05 1.25 1.65; O 73: -1.00 1.13 2.03; O 87: -0.55 -2.17 -1.67; In 9: -2.60 0.59 0.86; O 78: -2.11 -1.48 1.26; O 140: 1.06 2.84 0.28; O 72: -3.05 -0.29 -1.11; In 10: -1.70 -0.69 -2.72; O 112: 0.40 -0.12 -3.27; Zn 63: -0.88 3.27 -0.10; O 159: -2.62 2.36 -0.24; O 89: 0.32 -3.48 0.81; O 99: 2.90 -1.56 -1.62; In 27: 3.57 -0.79 0.36; O 80: -0.15 -1.89 3.31; Zn 44: -1.28 -3.66 -0.41; O 132: 1.07 0.64 3.75", "nuclei": [{"nucleus": "¹⁷O of atom 92", "is": "the most changed O within 4 Å", "neighbours_(and_how_many_O_each_metal_has)": "Zn at 2.02 Å (4 O), In at 2.12 Å (5 O), In at 2.16 Å (5 O), Zn at 2.26 Å (4 O)", "from_the_defect_Å": 1.61, "in_the_perfect_film": "In at 2.05 Å (5 O), Zn at 2.16 Å (5 O), In at 2.18 Å (6 O), In at 2.22 Å (6 O)", "moved_from_there_Å": 1.37, "in_the_perfect_film_in_r²SCAN": {"C_Q_MHz": -3.05, "η": 0.91}, "C_Q_MHz": {"r²SCAN": -2.98, "LAK": -2.85, "HSE06": 3.13}, "η": {"r²SCAN": 0.93, "LAK": 0.79, "HSE06": 0.97}}, {"nucleus": "¹¹⁵In of atom 27", "is": "the most changed metal within 4 Å", "neighbours": "O at 2.06, 2.07, 2.16, 2.23 and 2.31 Å; nearest metal Zn at 3.20 Å", "from_the_defect_Å": 3.67, "in_the_perfect_film": "O at 2.05, 2.05, 2.05, 2.26 and 2.32 Å; nearest metal In at 3.27 Å", "moved_from_there_Å": 0.16, "in_the_perfect_film_in_r²SCAN": {"C_Q_MHz": 242, "η": 0.33}, "C_Q_MHz": {"r²SCAN": 241, "LAK": 236, "HSE06": 255}, "η": {"r²SCAN": 0.6, "LAK": 0.6, "HSE06": 0.59}}], "other_atoms_within_4_Å": {"columns": "the atom (and its neighbours), its distance from the defect in Å, C_Q in MHz in the perfect film in r²SCAN, the same here in r²SCAN, LAK and HSE06, and η here in r²SCAN", "rows": ["Zn 53 (4 O, was 5 O) 2.08 -17.4 10.6 10.9 10.8 0.59", "Zn 55 (4 O) 2.22 17.6 28.2 28.8 -29.1 0.99", "In 31 (5 O, was 6 O) 2.32 -110 140 140 149 0.58", "O 73 (In3) 2.53 2.30 4.08 3.78 4.33 0.52", "O 87 (InZn3) 2.79 -2.11 1.66 1.55 1.76 0.61", "In 9 (5 O, was 6 O) 2.81 242 189 187 198 0.41", "O 78 (In2Zn2) 2.87 -1.50 2.32 2.26 2.42 0.62", "O 140 (InZn3) 3.04 -2.53 -2.73 -2.43 -2.98 0.72", "O 72 (In2Zn2) 3.26 -2.24 -2.78 -2.58 -3.02 0.73", "In 10 (5 O) 3.28 333 311 305 328 0.63", "O 112 (InZn3) 3.30 4.10 3.75 3.55 3.87 0.46", "Zn 63 (4 O) 3.39 15.7 17.1 17.5 17.5 0.28", "O 159 (InZn3) 3.53 1.87 -1.17 -1.03 -1.27 0.57", "O 89 (In2Zn2) 3.59 3.35 3.61 3.35 3.80 0.47", "O 99 (In2Zn2) 3.67 2.56 1.50 1.40 1.54 0.79", "O 80 (In3Zn) 3.81 -1.56 -1.59 -1.39 -1.74 0.43", "Zn 44 (4 O) 3.89 25.1 27.1 27.7 27.4 0.65", "O 132 (In4) 3.95 1.94 2.45 2.35 2.55 0.70"]}, "run_times": ["r²SCAN ground state, with core levels and field gradients, in VASP, 2 runs (161 to 162 atoms): 517 to 554 s each on 16 vCPUs (AMD EPYC, Intel Xeon).", "LAK ground state, with core levels and field gradients, in VASP (161 atoms): 722 s on 16 vCPUs (AMD EPYC).", "HSE06 ground state, with core levels and field gradients, in VASP (161 atoms): 2,316 s on 16 vCPUs (Intel Xeon)."]}